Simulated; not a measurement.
{"formula": "SnGe2O6", "space_group": "C2/c", "property": "refractive index and optical absorption", "method": {"name": "r²SCAN by independent particles, moved to HSE06's gap, without excitons, local fields, phonons or spin–orbit coupling", "program": "dft", "known_error": "In our tests on 54 crystals with direct gaps over 1.2 eV, it missed the refractive index measured below the gap by 3% on average, while Abbe numbers were about a quarter too high, and absorption near the edge was often only half the measured."}, "notes": ["The remaining notes are on the crystal's structure and ground state.", "The gap in r²SCAN is typically 20 to 30% too narrow, by our tests."], "values": {"refractive_index_at_long_wavelengths": 1.76, "electronic_permittivity": 3.09, "refractive_index_at_589_nm": 1.78, "refractive_index_at_589_nm_by_polarisation": {"nearly perpendicular to the ab plane": 1.78, "along b": 1.78, "at 4° from a": 1.8}, "birefringence_at_long_wavelengths": 0.022, "birefringence_at_589_nm": 0.024, "abbe_number": 41, "onset_of_direct_absorption_at_1_per_μm_eV": 4.57, "onset_above_band_gap_eV": 0.35, "onset_of_direct_absorption_at_10_per_μm_eV": 5.47, "direct_absorption_at_589_nm_per_μm": 0, "efficiency_of_an_ideal_solar_cell_0.5_μm_thick_by_direct_absorption_percent": 0.0}, "structure": {"cell": {"a": 9.994, "b": 9.06, "c": 5.605, "beta": 109.53}, "sites": [["Sn", "4e", 0, 0.1014, 0.25], ["Ge", "8f", 0.1979, 0.4127, 0.2429], ["O", "8f", 0.1125, 0.07, 0.6367], ["O", "8f", 0.1306, 0.4908, 0.4617], ["O", "8f", 0.1507, 0.2291, 0.2036]], "relaxed_in": "r²SCAN", "starting_structure": "a calculated one from the Materials Project"}, "ground_state": {"method": "r²SCAN", "program": "dft", "energy_above_hull_meV_per_atom": 78, "magnetic_order": "none"}, "notes_on_the_results": {"notes": ["Every transition is moved up by 1.17 eV, which makes the least direct gap 4.33 eV, as in HSE06. The band gap in HSE06 is 4.22 eV, and without phonons nothing is absorbed between the two.", "The transition across r²SCAN's least direct gap, at Γ, is forbidden or nearly so: its Kane energy 2|p|²/m is under 0.01 eV. The first transition at that point whose mean Kane energy is 1 eV or more lies 0.15 eV higher.", "Some polarisation reaches 1 per μm at 4.49 eV, and at 4.69 eV all of them do, a spread of 0.20 eV. The first polarisation lies at 42° from c and the last at 28° from c, 70° apart.", "The onsets share the error of HSE06's gap. In our tests on crystals other than halides to which it gave 4 to 6 eV, HSE06 missed 14 measured band gaps by 0.4 eV on average, nearly always too narrow, and 28 edges of absorption by as much, either way."]}, "run_times": {"this_property": ["HSE06 single point (18 atoms, 24 k-points): 13 s on 16 vCPUs (Intel Xeon).", "r²SCAN single point with independent-particle optics, 2 runs (18 atoms, 75 k-points): 18 s (1 k-point for the optics, 29 empty bands) and 5.8 min (53 empty bands) on 4 vCPUs (AMD EPYC).", "Together these used 28 vCPU-minutes."]}}